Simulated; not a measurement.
{"material": "amorphous Zr₀.₇Ti₀.₃O₁.₄₅N₀.₃₆ on 4H-SiC", "family": "amorphous insulators on GaN and silicon carbide", "design": {"channel": "4H-SiC", "host": "Zr", "guest": "Ti", "share": 0.3, "nitrogen": 0.2}, "what": "band alignment of amorphous Zr₀.₇Ti₀.₃O₁.₄₅N₀.₃₆ on 4H-SiC(0001)", "method": "The line-up is the mean of 10 stacks in r²SCAN, and the insulator's edges are the median of 6 vibrating cells in dielectric-dependent PBE0. All were quenched with the learned potential PET-MAD. The channel's edges are HSE06's, with spin–orbit coupling. The code is our DFT code, but for the channel's lattice and spin–orbit shift and the permittivity, which are VASP's. The interfaces are abrupt, with no interlayer. A stack has a gap if r²SCAN gives it over 0.3 eV at its one k-point. The others are averaged in, and the barriers are unsound if they are the majority. The optical permittivity is from r²SCAN in VASP.", "check_against_measurements": {"summary": "Barriers for holes were compared with 18 photoemission values from three groups, mostly of simple oxides on GaN. A change of insulator within one group's values was 0.63 eV off, against 1.03 eV for predicting no change, but among the metal oxides alone it was hardly better than predicting no change. Barriers for electrons failed the same check (1.6 eV off, no better than no change), and oxynitrides, the interface's own dipole and the other properties are unchecked.", "properties": {"barrier for holes": {"bar": "missed, with an error in a change of 0.63 eV, where 0.5 was allowed and predicting no change gives 1.03", "least_change_taken_as_resolved": "0.65 eV"}}, "failed": {"barrier for electrons": "an error in a change of 1.63 eV, against a bar of 0.50 and 1.60 for predicting no change"}}, "known_limit": "Against 12 measured cases on GaN and SiC, ten of this method's conduction edges were within about 0.8 eV, as often high as low. MgO's was about 3 eV too low, and that of an oxide of Al and Ti 1.5 eV too high. So a change in the barrier for electrons between insulators was no better than predicting none.", "caveats": ["By our own rule, a cell is partly crystallised if its cations' strongest Bragg peak is over half a perfect crystal's. Glassy ones have 0.15 to 0.4 of it, and some lie between.", "The hybrid's gaps of these glasses can miss those of real films by about 2 eV either way. Silica's is 9.9 eV against a measured 8.9 (Afanas'ev and Stesmans, 2000), and MgO's barriers on GaN are 2.3 eV for holes and 0.1 for electrons, against a measured 1.2 and 2.8 (Supardan and colleagues, 2019)."], "percent_of_stacks_with_a_gap": 100.0, "channel_gap_ev": 3.137, "values": {"electron_barrier_ev": -0.427, "hole_barrier_ev": 1.196, "insulator_gap_ev": 3.907, "density_g_cm3": 4.899, "optical_permittivity": 5.354}, "standard_errors_of_sampling": {"electron_barrier_ev": 0.076, "hole_barrier_ev": 0.066, "insulator_gap_ev": 0.068, "density_g_cm3": 0.029, "optical_permittivity": 0.058}, "partly_crystallised_but_counted_with_the_rest": {"stacks": "2 of 10", "cells_of_the_glass": "0 of 6"}, "definitions": "The barrier for holes is the channel's valence edge less the insulator's, and that for electrons is the insulator's conduction edge less the channel's. By our own rule, the glass's valence edge passes over one filled level for every 20 anions, which in oxides usually puts it 0.2 to 0.7 eV under the highest, and with nitrogen can put it further. Its conduction edge passes over up to as many empty levels that are spread over fewer than ten atoms.", "run_times": ["r²SCAN and HSE06 on the channel's crystal in our DFT code (8 atoms): 8 s on 16 vCPUs (Intel Xeon).", "melt, quench and vibrations of the glass with PET-MAD, 6 runs (104 atoms): 1,707 to 2,319 s each on 4 vCPUs (AMD EPYC).", "r²SCAN relaxation of the glass in our DFT code, 6 runs (104 atoms): 176 to 435 s each on 16 vCPUs (AMD EPYC, Intel Xeon).", "levels of the glass in our DFT code, once with HSE06 and twice with dielectric-dependent PBE0, 6 runs (104 atoms): 239 to 404 s each on 16 vCPUs (AMD EPYC, Intel Xeon).", "melt and quench of the insulator on the channel with PET-MAD, 10 runs (272 atoms): 849 to 2,613 s each on 16 vCPUs (AMD EPYC, Intel Xeon).", "r²SCAN relaxation of the stack in our DFT code, 10 runs (368 atoms): 229 to 447 s each on 16 vCPUs (Intel Xeon)."]}